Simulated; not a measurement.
{"title": "Co-reactant's ligand exchange, on α-cristobalite SiO₂(101) with 4.9 single silanols per nm²: first Si₂Cl₆ binds at O–H and loses Cl as HCl; and in this step NH₃ replaces the grafted group's SiCl₃ with NH₂, releasing SiHCl₃", "sort": "co-reactant's ligand exchange", "process": "Steps of this sort occur in a co-reactant's half-cycle of atomic layer deposition. These molecules and this surface are one of many combinations that were calculated for comparison, and need not be a working process.", "equation": "O–Si(SiCl₃)Cl₂* + NH₃ → O–SiCl₂(NH₂)* + SiHCl₃", "notation": "A star marks what is bound to the surface. The atoms before a grafted atom count the surface's hydrogens that its ligands have taken, and it may be bonded to more. SiCl₃ is trichlorosilyl.", "surface": "α-cristobalite SiO₂(101) with 4.9 single silanols per nm², carrying the product of O–H* + Si₂Cl₆ → O–Si(SiCl₃)Cl₂* + HCl. Its Si atom is bonded to one O of the face's own", "molecules": ["Si₂Cl₆, hexachlorodisilane (HCDS)", "NH₃, ammonia", "SiHCl₃, trichlorosilane (TCS)"], "series": [{"series": "on α-cristobalite SiO₂(101) with 4.9 single silanols per nm²: first SiCl₃L binds at O–H and loses Cl as HCl; and in this step NH₃ replaces the grafted group's L with NH₂, releasing HL", "what_changes": "the ligand L", "here": "SiCl₃"}, {"series": "on α-cristobalite SiO₂(101) with 4.9 single silanols per nm²: first Si₂Cl₆ binds at O–H and loses Cl as HCl; and in this step NH₃ replaces the grafted group's L with NH₂, releasing HL", "what_changes": "which ligand L reacts", "here": "SiCl₃"}, {"series": "on α-cristobalite SiO₂(101) with 4.9 single silanols per nm²: first Si₂Cl₆ binds at O–H and loses Cl as HCl; and in this step HY replaces the grafted group's SiCl₃ with Y, releasing SiHCl₃", "what_changes": "the molecule HY", "here": "NH₃"}], "method": {"slab": "The slab was cut from the bulk crystal, with two sheets of tetrahedra. Its lowest layers are held at the bulk's places, and their cut bonds are capped with H. Its top was annealed with the learned potential PET-MAD-S 1.6, and r²SCAN+rVV10 then chose among several forms. The cell has r²SCAN+rVV10's own lattice constants. For this record DFT relaxed all but the 40 held atoms of the slab's 118 (Si₃₄H₁₅O₆₄Cl₅), in a periodic cell of 12.86 by 12.86 Å at 99° (1.63 nm²) that is 27.5 Å high. Any DFT that went into making the slab beforehand, as for its lattice constants, was done in our DFT code, another plane-wave PAW code.", "dft": "Plane-wave PAW DFT in VASP 6.6.1, with a cutoff of 500 eV, the Γ point alone, Gaussian smearing of 0.01 eV and a dipole correction. Each gas is one molecule in a box, at the same cutoff. The PAW datasets are VASP's Cl_h, H_GW, N_GW_new, O_GW_new and Si, whose projectors are applied in real space on slabs. Structures were converged on r²SCAN+rVV10's own forces, to 0.03 eV/Å unless a doubt says otherwise, by our optimiser, in which a learned potential only chooses the next point. Each energy is then a single point from a fresh start, with its total moment held at a whole number. Where a closed shell on a slab had orbitals that polarise easily, or a narrow gap, a start with opposed moments was tried too, and a triplet if that won, if the gap was narrow or, in r²SCAN+rVV10, if one atom had filled and empty levels close together. A molecule with a small gap was tried at other total moments. Other methods began from r²SCAN+rVV10's moments, and on a slab kept an open shell's total. The lowest state is given, and that search can miss a lower one. The values in HSE06-D3(BJ), rev-vdW-DF2 and RPBE are such single points on r²SCAN+rVV10's structures, and not those methods' own minima or saddles. RPBE has no dispersion term, so can put a state that dispersion binds, as it does a large adsorbed molecule, far too high. Short launches in RPBE start each run, seed its spins, and print the charges of r²SCAN+rVV10's orbitals, which they then hold still. Their energies and forces, of which VASP can warn, aren't used.", "search": "Paths were searched with the potential PET-MAD (PET-MAD-S 1.6, learned from r²SCAN without spin), with D3(BJ) added. From 1 choice of reacting atoms it relaxed 193 poses with the bonds half made, tried to climb from 5 of them to saddles, and drove the bonds from 20 other starts, and found 10 paths, repeats included. A second learned potential made 128 further searches for saddles and relaxed 200 poses of the adsorbed gas. 7 of the lowest paths were then tried in DFT. The record gives one that runs downhill from the gas if there is one, and otherwise the lowest, preferring those without side reactions. Each saddle has a negative curvature in DFT, and was followed down on both sides. A lower path, or another reaction altogether, may exist. Any barrier between the gas and the path's start wasn't searched for in DFT.", "clusters": "A value “on a cluster” is the slab's in HSE06-D3(BJ), plus the named method's less HSE06-D3(BJ)'s on H4Cl5NOSi2, which is cut from each structure around the reacting atoms, with H on its 1 cut bonds. A gas is its own cluster. Those runs are PySCF's, all-electron and scalar-relativistic (X2C), with density fitting and no counterpoise correction. The functionals are in x2c-TZVPPall with added diffuse functions, and the VV10 and rVV10 terms are evaluated on densities that were converged without them. CCSD(T) is on restricted Hartree–Fock orbitals in x2c-TZVPPall, with a frozen core, and without the empty natural orbitals that MP2 and HSE06 hardly fill. MP2 adds those orbitals and the step to x2c-QZVPPall with diffuse functions, without extrapolating. Whatever the cluster leaves out, such as most of a molecule's binding by dispersion, stays the hybrid's. As a test of the cut, the change from r²SCAN+rVV10 to HSE06-D3(BJ) in the barrier differs by 0.02 eV between cluster and slab, or 1% of that value. In six other cases, ωB97M-V's values on a cluster lay a mean 0.07 eV (6%) from its values on the whole slab in our DFT code, mostly binding more, and 0.19 eV (25%) for one adsorption.", "zero_point_terms": "They are harmonic, from the vibrations of 12 atoms at and around the reacting bonds, with all the others held. Each is for r²SCAN+rVV10's own states, and needn't suit a method whose value is between others. DFT's are from central differences of 0.03 Å, which soften the turning of an X–H, so that a free H₂'s or HF's reads up to about 200i cm⁻¹. "}, "known_errors": ["This sort of step missed our check against measurements. Against 4 measured apparent activation energies, of silanes with silica's OH and of water with Al–CH₃, with zero-point terms added, r²SCAN+rVV10 was off by 0.27 eV on average (31% of their mean size), and too low in 2. On the same structures the error was 0.26 eV (30%) in HSE06-D3(BJ), 0.28 eV (33%) in rev-vdW-DF2, 0.48 eV (56%) in RPBE. Of 5 differences over 0.3 eV between those cases, r²SCAN+rVV10 had the right sign in 3, and was off by 0.45 eV (55%) on average. One reference was measured in supercritical CO₂, and one is our slope through two measured rates. No barrier of a metal precursor, or on a nitride, was checked. As a rough test of energies, one molecule's ligand exchanges in r²SCAN+rVV10 released this share of a whole cycle's measured heat, which includes the film's condensation: 72% for Al₂O₃. These checks, and any counts of repeated searches, are from calculations in our DFT code, another code. On our DFT code's structures for 81 cases, VASP's barriers and energies differed from that code's by a mean 0.016 eV in r²SCAN+rVV10 (1.4% of their mean size), by 0.009 eV or less in HSE06-D3(BJ) and RPBE (under 1%), and by 0.031 eV in rev-vdW-DF2 (3%). In the 38 quickest of 64 cases that were repeated whole, r²SCAN+rVV10's values differed by a median 0.013 eV (1%). But three of those searches ended with another path or site, and had values up to fourfold, or 1.5 eV, apart.", "In 97 random steps of this kind, searched with one potential, a second search with twice the tries found a path more than 0.1 eV lower, or one with no barrier, in 16, where barriers averaged 0.9 eV. Three slower ones hadn't ended, and neither search can find a mechanism that wasn't among its routes.", "In our DFT code, a finer k-mesh moved barriers and reaction energies by under 0.01 eV on average (under 1%), and by 0.17 eV at most.", "Energies are electronic ones, extrapolated to no smearing, with no zero-point, thermal or entropy terms and no spin–orbit coupling. They hold for this slab and coverage, and the slab's size wasn't varied for this case."], "doubts": ["Some of these results are doubtful; see the notes after them."], "reacting_bonds": {"site_and_mechanism": "at the grafted Si, with the molecule's hydrogen going straight to the SiCl₃", "bonds_to_form": ["H120–Si114", "Si112–N119"], "bonds_to_break": ["N119–H120", "Si112–Si114"]}, "outcome": "One saddle was found on the path.", "values": [{"quantity": "barrier", "definition": "The energy of the saddle less that of the adsorbed complex. The path itself starts 0.42 eV above the latter, and no barrier between those two was calculated.", "eV": {"r²SCAN+rVV10": 1.37, "CCSD(T) on a cluster": 1.4, "HSE06-D3(BJ)": 1.34, "rev-vdW-DF2": 1.25, "RPBE": 1.26, "ωB97M-V on a cluster": 1.29}, "agreement": "The slab's 3 methods with dispersion span 0.12 eV, or 9% of r²SCAN+rVV10's value.", "zero_point_term_to_add_eV": {"r²SCAN+rVV10": -0.04}}, {"quantity": "saddle's energy from the gas", "definition": "The energy of the saddle less that of the reactants apart. It's negative where the saddle lies below the gas's level.", "eV": {"r²SCAN+rVV10": 0.47, "CCSD(T) on a cluster": 0.58, "HSE06-D3(BJ)": 0.44, "rev-vdW-DF2": 0.39, "RPBE": 0.97, "ωB97M-V on a cluster": 0.38}, "agreement": "The slab's 3 methods with dispersion agree on the sign, and span 0.08 eV, or 17% of r²SCAN+rVV10's value. RPBE, without dispersion, has the same sign as r²SCAN+rVV10.", "zero_point_term_to_add_eV": {"r²SCAN+rVV10": 0.12}}, {"quantity": "reverse barrier", "definition": "The energy of the saddle less that of the path's end.", "eV": {"r²SCAN+rVV10": 1.51, "CCSD(T) on a cluster": 1.69, "HSE06-D3(BJ)": 1.39, "rev-vdW-DF2": 1.26, "RPBE": 1.43, "ωB97M-V on a cluster": 1.55}, "agreement": "The slab's 3 methods with dispersion span 0.25 eV, or 17% of r²SCAN+rVV10's value.", "zero_point_term_to_add_eV": {"r²SCAN+rVV10": 0.1}}, {"quantity": "adsorption energy", "definition": "The energy of the adsorbed complex less that of the reactants apart. It's negative where the gas binds. In that state Si112–N119 formed already, though none of the step's bonds has parted. Only places near the reacting sites were searched.", "eV": {"r²SCAN+rVV10": -0.91, "CCSD(T) on a cluster": -0.82, "HSE06-D3(BJ)": -0.91, "rev-vdW-DF2": -0.85, "RPBE": -0.3, "ωB97M-V on a cluster": -0.91}, "agreement": "The slab's 3 methods with dispersion agree on the sign, and span 0.06 eV, or 7% of r²SCAN+rVV10's value. RPBE, without dispersion, has the same sign as r²SCAN+rVV10.", "zero_point_term_to_add_eV": {"r²SCAN+rVV10": 0.16}}, {"quantity": "reaction energy", "definition": "The energy of the products apart less that of the reactants apart. It's negative where the step releases energy. The surface after was relaxed from this path's end, and may not be in its lowest form.", "eV": {"r²SCAN+rVV10": -0.53, "CCSD(T) on a cluster": -0.57, "HSE06-D3(BJ)": -0.37, "rev-vdW-DF2": -0.4, "RPBE": -0.85, "ωB97M-V on a cluster": -0.59}, "agreement": "The slab's 3 methods with dispersion agree on the sign, and span 0.16 eV, or 30% of r²SCAN+rVV10's value. RPBE, without dispersion, has the same sign as r²SCAN+rVV10.", "zero_point_term_to_add_eV": {"r²SCAN+rVV10": 0.0}}, {"quantity": "reaction energy to the lowest product found", "definition": "The same equation's energy, to the lowest product of a separate search over sites and conformers, which a learned potential proposed and DFT relaxed. No path to that product was calculated. This case's series take this value. Its route or site, before it relaxed: at the grafted Si, with the molecule's hydrogen going straight to the SiCl₃. In it Si112 is bonded to O105, N119, Cl118 and Cl117; N119 is bonded to H122, H121 and Si112.", "eV": {"r²SCAN+rVV10": -0.87, "HSE06-D3(BJ)": -0.68, "rev-vdW-DF2": -0.75, "RPBE": -1.05}, "agreement": "The slab's 3 methods with dispersion agree on the sign, and span 0.19 eV, or 22% of r²SCAN+rVV10's value. RPBE, without dispersion, has the same sign as r²SCAN+rVV10."}, {"quantity": "reaction energy before anything leaves", "definition": "The energy of the path's end less that of the reactants apart.", "eV": {"r²SCAN+rVV10": -1.05, "CCSD(T) on a cluster": -1.12, "HSE06-D3(BJ)": -0.95, "rev-vdW-DF2": -0.87, "RPBE": -0.47, "ωB97M-V on a cluster": -1.17}, "agreement": "The slab's 3 methods with dispersion agree on the sign, and span 0.18 eV, or 17% of r²SCAN+rVV10's value. RPBE, without dispersion, has the same sign as r²SCAN+rVV10.", "zero_point_term_to_add_eV": {"r²SCAN+rVV10": 0.02}}, {"quantity": "desorption energy of what leaves", "definition": "The energy of the products apart less that of the path's end. It includes the surface's relaxation afterwards, and no barrier to it was searched for.", "eV": {"r²SCAN+rVV10": 0.52, "CCSD(T) on a cluster": 0.54, "HSE06-D3(BJ)": 0.58, "rev-vdW-DF2": 0.47, "RPBE": -0.38, "ωB97M-V on a cluster": 0.58}, "agreement": "The slab's 3 methods with dispersion agree on the sign, and span 0.11 eV, or 21% of r²SCAN+rVV10's value. RPBE, without dispersion, has the opposite sign to r²SCAN+rVV10.", "zero_point_term_to_add_eV": {"r²SCAN+rVV10": -0.02}}], "rate_constants": {"about": "log₁₀ of rates in s⁻¹ over one saddle at one site, by harmonic transition-state theory. Each takes its method's energies, and r²SCAN+rVV10's quantum vibrations of the atoms that the zero-point terms cover, with those under 50 cm⁻¹ raised to that. The spread is that of the methods with dispersion. It isn't the whole error, since tunnelling, other paths, anharmonic motion and the other atoms' entropy are left out. None is given where a barrier is too low for the theory, or from a molecule that the method binds by under 3kT. They haven't been checked against measurements, and aren't rates of growth or etching.", "tables": [{"of": "From the gas over the saddle. It's for a free site and an ideal gas at 1 Torr, and holds while adsorbed molecules mostly desorb again. None is given where they would mostly fill the site.", "rates": [{"celsius": 100, "log10_per_second": {"r²SCAN+rVV10": -6.3, "CCSD(T) on a cluster": -7.8, "HSE06-D3(BJ)": -5.9, "rev-vdW-DF2": -5.4, "RPBE": -13.1, "ωB97M-V on a cluster": -5.2}, "spread_in_decades": 2.6}, {"celsius": 200, "log10_per_second": {"r²SCAN+rVV10": -4.8, "CCSD(T) on a cluster": -6.0, "HSE06-D3(BJ)": -4.4, "rev-vdW-DF2": -4.0, "RPBE": -10.1, "ωB97M-V on a cluster": -3.9}, "spread_in_decades": 2.1}, {"celsius": 300, "log10_per_second": {"r²SCAN+rVV10": -3.7, "CCSD(T) on a cluster": -4.7, "HSE06-D3(BJ)": -3.5, "rev-vdW-DF2": -3.1, "RPBE": -8.1, "ωB97M-V on a cluster": -3.0}, "spread_in_decades": 1.7}, {"celsius": 400, "log10_per_second": {"r²SCAN+rVV10": -3.0, "CCSD(T) on a cluster": -3.8, "HSE06-D3(BJ)": -2.8, "rev-vdW-DF2": -2.5, "RPBE": -6.7, "ωB97M-V on a cluster": -2.4}, "spread_in_decades": 1.4}]}, {"of": "From the adsorbed complex over the saddle. The molecule can desorb instead, so this doesn't rank gases by how readily they react.", "rates": [{"celsius": 100, "log10_per_second": {"r²SCAN+rVV10": -5.5, "CCSD(T) on a cluster": -5.8, "HSE06-D3(BJ)": -5.0, "rev-vdW-DF2": -3.8, "RPBE": -4.0, "ωB97M-V on a cluster": -4.3}, "spread_in_decades": 2.0}, {"celsius": 200, "log10_per_second": {"r²SCAN+rVV10": -1.6, "CCSD(T) on a cluster": -1.9, "HSE06-D3(BJ)": -1.3, "rev-vdW-DF2": -0.3, "RPBE": -0.5, "ωB97M-V on a cluster": -0.7}, "spread_in_decades": 1.6}, {"celsius": 300, "log10_per_second": {"r²SCAN+rVV10": 0.9, "CCSD(T) on a cluster": 0.7, "HSE06-D3(BJ)": 1.2, "rev-vdW-DF2": 2.0, "RPBE": null, "ωB97M-V on a cluster": 1.6}, "spread_in_decades": 1.3}, {"celsius": 400, "log10_per_second": {"r²SCAN+rVV10": 2.6, "CCSD(T) on a cluster": 2.5, "HSE06-D3(BJ)": 2.9, "rev-vdW-DF2": 3.6, "RPBE": null, "ωB97M-V on a cluster": 3.3}, "spread_in_decades": 1.1}]}, {"of": "Backwards from the path's end over the saddle. The molecule can desorb instead, so this doesn't rank gases by how readily they react.", "rates": [{"celsius": 100, "log10_per_second": {"r²SCAN+rVV10": -10.2, "CCSD(T) on a cluster": -12.6, "HSE06-D3(BJ)": -8.5, "rev-vdW-DF2": -6.8, "RPBE": null, "ωB97M-V on a cluster": -10.7}, "spread_in_decades": 5.8}, {"celsius": 200, "log10_per_second": {"r²SCAN+rVV10": -5.6, "CCSD(T) on a cluster": -7.5, "HSE06-D3(BJ)": -4.3, "rev-vdW-DF2": -3.0, "RPBE": null, "ωB97M-V on a cluster": -6.0}, "spread_in_decades": 4.5}, {"celsius": 300, "log10_per_second": {"r²SCAN+rVV10": -2.6, "CCSD(T) on a cluster": -4.2, "HSE06-D3(BJ)": -1.6, "rev-vdW-DF2": -0.5, "RPBE": null, "ωB97M-V on a cluster": -3.0}, "spread_in_decades": 3.7}, {"celsius": 400, "log10_per_second": {"r²SCAN+rVV10": -0.6, "CCSD(T) on a cluster": -1.9, "HSE06-D3(BJ)": 0.3, "rev-vdW-DF2": 1.3, "RPBE": null, "ωB97M-V on a cluster": -0.8}, "spread_in_decades": 3.2}]}]}, "notes": ["N119–H120 parted between intermediate 1 and the path's end, along a rough scan that rose by 0.01 eV at most and stayed below the highest saddle.", "Where two minima follow each other on the path, the saddle between them wasn't located. They can differ in conformation or in bonding.", "HSE06-D3(BJ)'s exact exchange is on VASP's coarser grid (PRECFOCK = Fast). "], "states": {"about": "All of these are r²SCAN+rVV10's, unless a key names another method. An atom's number is its place in the cell, and a bonded neighbour is any atom within about 1.3 times the sum of the covalent radii, which at a saddle can be a mere contact. Energies count from the surface before the step, with any arriving gas far away. An imaginary wavenumber is from DFT's curvature along a direction that the optimiser's model gave, so its size is roughly a lower limit. Stiff vibrations are the harmonic ones above 1300 cm⁻¹, of the atoms around the reacting bonds alone. A slab's gap and edges are those of the whole thin slab at its k-points, surface states and underside included, so they aren't the material's own. Where a molecule has no bound empty level, its LUMO is a state of its box. The dipole is the whole cell's, and is positive where its positive end is on top. Bader's charges are from VASP's smooth valence density, in basins that critic2 found, and in tests lay up to 0.23 e from those of our DFT code (about 6% of Si's, and 10% of H's). ", "in_order": [{"state": "the surface before the step", "is": "a minimum", "lengths_Å": {"Si112–Si114": 2.34}, "bonded_neighbours_Å": {"Si112": "O105 1.61, Cl117 2.03, Cl118 2.05, Si114 2.34", "Si114": "Cl115 2.03, Cl116 2.04, Cl113 2.04, Si112 2.34"}, "bader_charges_e": {"Si112": 2.3, "Si114": 2.16}, "gap_eV": {"r²SCAN+rVV10": 6.01, "HSE06-D3(BJ)": 6.8}, "band_edges_from_the_vacuum_eV": {"r²SCAN+rVV10": {"highest_filled": -7.78, "lowest_empty": -1.76}, "HSE06-D3(BJ)": {"highest_filled": -8.32, "lowest_empty": -1.52}}, "dipole_e_Å": -0.11}, {"state": "the arriving gas", "is": "a molecule of NH₃", "lengths_Å": {"N119–H120": 1.01}, "stiff_vibrations_per_cm": [1663, 1665, 3449, 3570, 3574], "bonded_neighbours_Å": {"N119": "H121 1.01, H120 1.01, H122 1.01", "H120": "N119 1.01"}, "bader_charges_e": {"N119": -1.23, "H120": 0.41}, "homo_lumo_gap_eV": {"r²SCAN+rVV10": 6.21, "HSE06-D3(BJ)": 6.75}}, {"state": "the adsorbed complex", "is": "a minimum off the path, the lowest that was found with the gas whole, which may lie at another site", "energy_eV": -0.91, "lengths_Å": {"N119–H120": 1.03, "N119–Si112": 1.94, "H122–O98": 1.93}, "stiff_vibrations_per_cm": [1377, 1636, 1659, 3263, 3327, 3514], "bonded_neighbours_Å": {"O98": "H102 0.97, Si74 1.63", "Si112": "O105 1.64, N119 1.94, Cl117 2.10, Cl118 2.13, Si114 2.38", "N119": "H121 1.02, H120 1.03, H122 1.03, Si112 1.94", "H120": "N119 1.03", "H122": "N119 1.03"}, "bader_charges_e": {"O98": -1.5, "Si112": 2.73, "N119": -1.46, "H120": 0.51, "H122": 0.52, "sum over the atoms from the gas": 0.06}, "gap_eV": {"r²SCAN+rVV10": 5.08, "HSE06-D3(BJ)": 5.79}, "dipole_e_Å": -0.22}, {"state": "the path's start", "is": "a minimum", "energy_eV": -0.49, "lengths_Å": {"H120–Si114": 3.14, "Si112–N119": 2.04, "N119–H120": 1.02, "Si112–Si114": 2.37}}, {"state": "the saddle", "is": "a saddle", "energy_eV": 0.47, "lengths_Å": {"H120–Si114": 3.09, "Si112–N119": 1.85, "N119–H120": 1.03, "Si112–Si114": 3.17}, "angles_deg": {"N119–H120–Si114": 80, "Si112–Si114–H120": 46, "H120–N119–Si112": 114, "Si114–Si112–N119": 70}, "stiff_vibrations_per_cm": [1413, 1596, 1599, 3101, 3241, 3409], "bonded_neighbours_Å": {"Si112": "O105 1.59, N119 1.85, Cl117 2.01, Cl118 2.08", "Si114": "Cl116 2.11, Cl113 2.16, Cl115 2.18", "N119": "H121 1.02, H120 1.03, H122 1.04, Si112 1.85", "H120": "N119 1.03"}, "bader_charges_e": {"Si112": 2.98, "Si114": 1.55, "N119": -1.58, "H120": 0.55}, "gap_eV": {"r²SCAN+rVV10": 4.0, "HSE06-D3(BJ)": 4.57}, "dipole_e_Å": -0.2}, {"state": "intermediate 1", "is": "a minimum", "energy_eV": 0.34, "lengths_Å": {"H120–Si114": 3.18, "Si112–N119": 1.83, "N119–H120": 1.03, "Si112–Si114": 3.89}}, {"state": "the path's end", "is": "a minimum", "energy_eV": -1.05, "lengths_Å": {"H120–Si114": 1.46, "Si112–N119": 1.69, "N119–H120": 2.82, "Si112–Si114": 4.49}, "stiff_vibrations_per_cm": [1570, 2361, 3473, 3590], "bonded_neighbours_Å": {"Si112": "O105 1.61, N119 1.69, Cl117 2.03, Cl118 2.06", "Si114": "H120 1.46, Cl115 2.03, Cl113 2.05, Cl116 2.05", "N119": "H122 1.01, H121 1.02, Si112 1.69", "H120": "Si114 1.46"}, "bader_charges_e": {"Si112": 3.05, "Si114": 2.79, "N119": -1.66, "H120": -0.57}, "gap_eV": {"r²SCAN+rVV10": 5.65, "HSE06-D3(BJ)": 6.56}, "dipole_e_Å": 0.0}, {"state": "the surface after the step", "is": "a minimum", "lengths_Å": {"Si112–N119": 1.68}, "stiff_vibrations_per_cm": [1570, 3471, 3611], "bonded_neighbours_Å": {"Si112": "O105 1.61, N119 1.68, Cl117 2.03, Cl118 2.07", "N119": "H122 1.01, H121 1.02, Si112 1.68"}, "bader_charges_e": {"Si112": 3.05, "N119": -1.7}, "gap_eV": {"r²SCAN+rVV10": 5.44, "HSE06-D3(BJ)": 6.25}, "band_edges_from_the_vacuum_eV": {"r²SCAN+rVV10": {"highest_filled": -6.99, "lowest_empty": -1.55}, "HSE06-D3(BJ)": {"highest_filled": -7.74, "lowest_empty": -1.49}}, "dipole_e_Å": 0.03}, {"state": "the leaving gas", "is": "a molecule of SiHCl₃", "lengths_Å": {"H120–Si114": 1.47}, "stiff_vibrations_per_cm": [2302], "bonded_neighbours_Å": {"Si114": "H120 1.47, Cl116 2.03, Cl115 2.03, Cl113 2.03", "H120": "Si114 1.47"}, "bader_charges_e": {"Si114": 2.84, "H120": -0.61}, "homo_lumo_gap_eV": {"r²SCAN+rVV10": 7.49, "HSE06-D3(BJ)": 8.24}}]}, "structures": {"about": "Positions in Å of the reacting groups and the atoms that hold them, with the vacuum along +z. The slab is periodic in its plane, so two bonded atoms may be printed a cell apart. The minima and saddles are r²SCAN+rVV10's.", "the path's start": "O105 4.88 11.60 14.17; Si112 4.88 12.01 15.75; Cl113 5.08 15.71 15.89; Si114 6.06 13.94 16.47; Cl115 6.16 14.00 18.50; Cl116 7.94 14.15 15.70; Cl117 6.64 10.86 16.26; Cl118 3.61 10.91 16.99; N119 3.24 13.15 15.37; H120 3.41 13.96 14.78; H121 2.55 12.58 14.88; H122 2.78 13.51 16.21", "the saddle": "O105 4.82 11.70 14.24; Si112 4.27 11.80 15.73; Cl113 4.49 16.85 15.41; Si114 5.09 14.85 15.95; Cl115 4.22 14.91 17.95; Cl116 7.15 15.18 16.28; Cl117 5.64 11.85 17.20; Cl118 3.34 9.97 16.07; N119 2.76 12.84 15.99; H120 2.48 13.39 15.16; H121 1.96 12.26 16.24; H122 2.95 13.52 16.75", "the path's end": "O105 4.87 11.64 14.26; Si112 4.21 11.68 15.72; Cl113 4.45 18.15 16.12; Si114 4.14 16.14 16.29; Cl115 4.08 15.64 18.25; Cl116 5.74 15.23 15.41; Cl117 5.66 11.77 17.14; Cl118 3.28 9.86 16.01; N119 3.18 13.00 15.90; H120 2.89 15.79 15.62; H121 2.52 13.23 15.17; H122 2.78 13.17 16.82"}, "notes_on_the_results": {"doubts": ["The path's start lies 0.42 eV above the adsorbed complex. No path up to it was converged, so a higher saddle may lie there. Or a much easier way may start from that complex."]}, "run_times": ["search for the lowest product with the learned potential PET-MAD and D3(BJ), 2 runs (120 to 122 atoms): 469 to 562 s each on 16 vCPUs (AMD EPYC).", "first guesses at the step's saddles with the learned potential PET-MAD and D3(BJ), 2 runs (120 to 122 atoms): 309 to 559 s each on 16 vCPUs (AMD EPYC).", "relaxations with a learned potential, and not DFT, 3 runs (117 to 122 atoms): 19 to 37 s each on one shared H100.", "checks of the proposed structures with the learned potential PET-MAD and D3(BJ), 3 runs (120 to 122 atoms): 36 to 304 s each on 8 vCPUs (AMD EPYC, Intel Xeon).", "search for the step's paths with the learned potential PET-MAD and D3(BJ) (122 atoms): 8,421 s on 16 vCPUs (AMD EPYC).", "searches for saddles and their ends with a learned potential, and not DFT, 3 runs (122 atoms): 3 to 691 s each on one shared H100.", "single points of a molecule or a capped cluster in HSE06-D3(BJ), ωB97M-V, r²SCAN+rVV10, in a triple-zeta basis, in PySCF, 7 runs (4 to 13 atoms): 7 to 133 s each on 8 vCPUs (AMD EPYC, Intel Xeon).", "CCSD(T) of a molecule or a capped cluster in a triple-zeta basis, with MP2 in a quadruple-zeta one, in PySCF, 4 runs (9 to 13 atoms): 287 to 692 s each on 16 vCPUs (AMD EPYC, Intel Xeon).", "CCSD(T) of a molecule or a capped cluster in a triple-zeta basis, with MP2 in a quadruple-zeta one, in PySCF, 3 runs (4 to 8 atoms): 7 to 59 s each on 8 vCPUs (AMD EPYC, Intel Xeon)."]}